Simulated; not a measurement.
{"series": "Added F atoms in amorphous InGaZnO₄ (cooled at 3 K/ps)", "what_changes": "the site", "about": "These values are gathered from the members' own records, and the series may have further members that aren't given here. A pair of members is compared in the methods that have both. The methods disagree on it if two put it in opposite orders, each by more than any stated margin, and it's otherwise too close to tell if one is within that margin. Signs are counted likewise. A percentage is null where the mean size is within the margin. Agreement between methods doesn't show that they're right.", "quantities": [{"quantity": "the formation energy at charge −1, in eV", "methods_and_checks": ["Plane-wave PAW DFT in our DFT code, in periodic amorphous cells of about 72 metal atoms that a learned potential quenched and r²SCAN relaxed. r²SCAN found the structures, and the hybrids are single points there. DD-PBE0 has 1/ε∞ of exact exchange, and HISS is a double range-separated hybrid. Each site is an O that was chosen at random, apart from its cell's others. \"HSE06, relaxed\" is no single point, but has each structure converged again in HSE06. At each charge DFT relaxed starting structures about the site. Where a first round of those gave a form of the wanted sort, with an even number of electrons, a learned potential proposed more. The lowest form of that sort was taken, which needn't be the lowest in the cell. Where hops were searched, it then settled, step by step, into any lower minimum that it reaches with its charge kept, either over less than 0.2 eV or, if that minimum is no hop away, by a way no higher than its lowest hop. The film wasn't annealed about it. Only the ion F⁻ was searched, between the film's atoms or in the place of an O that it pushes out. The first starts lay within about 3.5 Å of the chosen O, and were followed wherever they relaxed to. A formation energy has the Fermi level at the same method's conduction edge, counts F from ½F₂ at rest, and has Kumagai and Oba's correction for a charge's images. A site that has no such form, as one that traps nothing, has no value. At 30 sites of ten such defects in three compositions, r²SCAN's search was repeated with up to twice the starts and other random shakes. Of their 55 forms, 51 kept their energy within 0.05 eV. The other four differed by 0.3 to 0.5 eV (20 to 35% of r²SCAN's mean gap), two each way, so a search can miss a lower form. In cells four times as large, relaxed again in r²SCAN at the lower cutoff and with no new search, 55 formation energies moved by 0.13 eV, and 39 levels by 0.12 (root mean squares; both about 9% of that gap). Those of charged added O, of two holes and of two trapped electrons moved by up to 0.5. At the same structures, 16 r²SCAN levels differed in VASP by 0.04 eV, and 47 formation energies by 0.08 (root mean squares; 3 and 6% of that gap). No energy or level of this defect in an amorphous film was compared with a measurement, so those and their trends with composition are unchecked. In crystals, the enthalpies of making ZnF₂ and GaF₃ from their metals' oxides and F₂, with O₂ given off, were compared with measured ones, at 298 K and with r²SCAN's harmonic modes. HSE06's were 2.5% off (0.05 eV for each F; a root mean square), within our bar of 0.2 eV, r²SCAN's and DD-PBE0's 3%, and HISS's 6%. HSE06's gap of amorphous InGaZnO₄ is 21% under measured ones, and DD-PBE0's and HISS's are 8 to 9% over."], "members": [{"member": "cell 1, site 100", "note": "Its own metals are Ga2.", "r²SCAN": -2.9, "HSE06": -2.85, "DD-PBE0": -3.29, "HISS": -3.46, "HSE06, relaxed": -2.88}, {"member": "cell 1, site 120", "note": "Its own metals are In3.", "r²SCAN": -3.21, "HSE06": -3.08, "DD-PBE0": -3.52, "HISS": -3.71, "HSE06, relaxed": -3.09}, {"member": "cell 2, site 154", "note": "Its own metals are GaZn2.", "r²SCAN": -3.23, "HSE06": -3.17, "DD-PBE0": -3.61, "HISS": -3.73, "HSE06, relaxed": -3.2}, {"member": "cell 2, site 92", "note": "Its own metals are InZn2. Its defect led to a lower form of the cell.", "r²SCAN": -3.11, "HSE06": -3.12, "DD-PBE0": -3.59, "HISS": -3.9, "HSE06, relaxed": -3.14}, {"member": "cell 3, site 111", "note": "Its own metals are InGaZn. Its defect led to a lower form of the cell.", "r²SCAN": -3.03, "HSE06": -2.98, "DD-PBE0": -3.42, "HISS": -3.59, "HSE06, relaxed": -3.0}, {"member": "cell 3, site 72", "note": "Its own metals are In2.", "r²SCAN": -2.99, "HSE06": -3.05, "DD-PBE0": -3.54, "HISS": -3.97, "HSE06, relaxed": -3.08}, {"member": "cell 4, site 108", "note": "Its own metals are GaZn2.", "r²SCAN": -2.72, "HSE06": -2.62, "DD-PBE0": -3.05, "HISS": -3.19, "HSE06, relaxed": -2.64}, {"member": "cell 4, site 88", "note": "Its own metals are GaZn. A form of it settled lower while its hops were searched.", "r²SCAN": -3.02, "HSE06": -3.0, "DD-PBE0": -3.45, "HISS": -3.71, "HSE06, relaxed": -3.02}, {"member": "cell 5, site 112", "note": "Its own metals are Zn2.", "r²SCAN": -3.2, "HSE06": -3.11, "DD-PBE0": -3.54, "HISS": -3.7, "HSE06, relaxed": -3.14}, {"member": "cell 5, site 91", "note": "Its own metals are InGa.", "r²SCAN": -3.55, "HSE06": -3.52, "DD-PBE0": -3.95, "HISS": -4.13, "HSE06, relaxed": -3.55}, {"member": "cell 6, site 148", "note": "Its own metals are Zn2.", "r²SCAN": -2.87, "HSE06": -2.84, "DD-PBE0": -3.28, "HISS": -3.44, "HSE06, relaxed": -2.87}, {"member": "cell 6, site 88", "note": "Its own metals are GaZn2.", "r²SCAN": -2.87, "HSE06": -2.83, "DD-PBE0": -3.26, "HISS": -3.37, "HSE06, relaxed": -2.85}, {"member": "cell 7, site 114", "note": "Its own metals are InGaZn. A form of it settled lower while its hops were searched.", "r²SCAN": -3.45, "HSE06": -3.36, "DD-PBE0": -3.79, "HISS": -3.95, "HSE06, relaxed": -3.37}, {"member": "cell 7, site 75", "note": "Its own metals are InGa.", "r²SCAN": -3.13, "HSE06": -3.08, "DD-PBE0": -3.52, "HISS": -3.66, "HSE06, relaxed": -3.12}, {"member": "cell 8, site 156", "note": "Its own metals are In2Zn.", "r²SCAN": -3.02, "HSE06": -2.92, "DD-PBE0": -3.36, "HISS": -3.54, "HSE06, relaxed": -2.95}, {"member": "cell 8, site 93", "note": "Its own metals are In2Zn2. A form of it settled lower while its hops were searched.", "r²SCAN": -3.12, "HSE06": -3.13, "DD-PBE0": -3.6, "HISS": -3.92, "HSE06, relaxed": -3.15}], "agreement": {"margin": 0.05, "all methods": {"on_each_member's_sign": {"agree": 16, "disagree": 0}, "on_each_pair's_order": {"agree": 84, "disagree": 11, "too_close_to_tell": 25}}, "HSE06 against r²SCAN": {"on_each_member's_sign": {"agree": 16, "disagree": 0}, "on_each_pair's_order": {"agree": 95, "disagree": 0, "too_close_to_tell": 25}, "mean_difference": 0.0475, "mean_absolute_difference_as_percent_of_the_mean_size": 1.9, "mean_absolute_difference_in_changes_between_members_as_percent_of_their_mean_size": 23.1}, "DD-PBE0 against r²SCAN": {"on_each_member's_sign": {"agree": 16, "disagree": 0}, "on_each_pair's_order": {"agree": 93, "disagree": 3, "too_close_to_tell": 24}, "mean_difference": -0.397, "mean_absolute_difference_as_percent_of_the_mean_size": 12.8, "mean_absolute_difference_in_changes_between_members_as_percent_of_their_mean_size": 29.1}, "HISS against r²SCAN": {"on_each_member's_sign": {"agree": 16, "disagree": 0}, "on_each_pair's_order": {"agree": 84, "disagree": 11, "too_close_to_tell": 25}, "mean_difference": -0.597, "mean_absolute_difference_as_percent_of_the_mean_size": 19.3, "mean_absolute_difference_in_changes_between_members_as_percent_of_their_mean_size": 60.1}, "HSE06, relaxed against r²SCAN": {"on_each_member's_sign": {"agree": 16, "disagree": 0}, "on_each_pair's_order": {"agree": 96, "disagree": 1, "too_close_to_tell": 23}, "mean_difference": 0.0231, "mean_absolute_difference_as_percent_of_the_mean_size": 1.4, "mean_absolute_difference_in_changes_between_members_as_percent_of_their_mean_size": 24.2}}}, {"quantity": "the barrier of the lowest hop found at charge −1 (F moves to another place), in eV", "methods_and_checks": ["Plane-wave PAW DFT in our DFT code, in periodic amorphous cells of about 72 metal atoms that a learned potential quenched and r²SCAN relaxed. r²SCAN found the structures, and the hybrids are single points there. DD-PBE0 has 1/ε∞ of exact exchange, and HISS is a double range-separated hybrid. Each site is an O that was chosen at random, apart from its cell's others. \"HSE06, relaxed\" is no single point, but has each structure converged again in HSE06. At each charge DFT relaxed starting structures about the site. Where a first round of those gave a form of the wanted sort, with an even number of electrons, a learned potential proposed more. The lowest form of that sort was taken, which needn't be the lowest in the cell. Where hops were searched, it then settled, step by step, into any lower minimum that it reaches with its charge kept, either over less than 0.2 eV or, if that minimum is no hop away, by a way no higher than its lowest hop. The film wasn't annealed about it. Only the ion F⁻ was searched, between the film's atoms or in the place of an O that it pushes out. The first starts lay within about 3.5 Å of the chosen O, and were followed wherever they relaxed to. A hop moves the defect by over 1.5 Å, or changes which anions are bonded to each other. It keeps its charge all the way, and in r²SCAN has a barrier back of at least 0.15 eV. Ways on which the charge leaves for a band weren't aimed at, and don't count. A move of under 2.5 Å counts only if the ion both loses a metal and gains one. Changing places with an O was hardly searched. A hop may only cross the void that it's in, and leaving that can take several times as much, so the lowest doesn't show how mobile it is. A hop's barrier is r²SCAN's highest saddle over the start, with no zero-point energy or correction for images. Where it has several, those within 0.1 eV of that one were tested too, and some lower ones, as where its prefactor is large. Its rate adds the waiting time over any of them that lengthens the wait by a quarter or more in some method. An untested one may still be the slowest. A rate is along that one way, and counts no time in any minimum but the start. A hop's end may fall further. A single hop may be undone, so these aren't the activation energies of diffusion. A hop is a site's lowest of its sort in r²SCAN, even where the defect would sooner ionise. A site has no value where none of that sort was converged, and may have none where its search suggests a lower one, so those that have one needn't be typical. Nor has it one in a method in which the hop is shallow, with a filled level at its start or a counted saddle over the conduction edge or within 0.3 eV of it. Of a site's hops that end with the same sort of bonds among anions, only the lowest counts, and none does where a lower way was left unjoined. At 14 sites of seven such defects in two compositions, r²SCAN's search was repeated with about twice the starts and paths. Two, of F and Cl in an O's place, found lower starts and hadn't ended. Of the others' 14 lowest barriers, eight stayed within 0.05 eV, and six fell, by 3 to 23%, so a lower hop is often missed. Converged again in cells four times as large, in r²SCAN at the lower cutoff, 13 barriers moved by 0.06 eV (root mean square; 4% of their mean), and one of them by about 20%. Another, which moves 26 atoms, didn't converge there. At the same structures, 94 r²SCAN barriers, none of them O₂'s, differed in VASP by 0.05 eV (root mean square; 4% of their mean), and the oxide ion's by 9%. Against the RPA at the same structures, 131 barriers of F, Cl, N₂ and the oxide ion differed by 8% in r²SCAN, 4% in HSE06, 5% in DD-PBE0 and 14% in HISS (root mean squares, over their mean of 1.3 eV). These defects' prefactors weren't tested, and nor was the harmonic approximation. We know of no measured barrier or rate that is surely this defect's, so these values are unchecked."], "members": [{"member": "cell 1, site 100", "note": "Its own metals are Ga2.", "r²SCAN": 0.7, "HSE06": 0.77, "DD-PBE0": 0.79, "HISS": 0.91, "HSE06, relaxed": 0.76}, {"member": "cell 1, site 120", "note": "Its own metals are In3.", "r²SCAN": 1.11, "HSE06": 1.07, "DD-PBE0": 1.09, "HISS": 1.19, "HSE06, relaxed": 1.06}, {"member": "cell 2, site 154", "note": "Its own metals are GaZn2.", "r²SCAN": 0.7, "HSE06": 0.67, "DD-PBE0": 0.66, "HISS": 0.6, "HSE06, relaxed": 0.67}, {"member": "cell 2, site 92", "note": "Its own metals are InZn2. Its defect led to a lower form of the cell.", "r²SCAN": 1.4, "HSE06": 1.46, "DD-PBE0": 1.49, "HISS": 1.6, "HSE06, relaxed": 1.46}, {"member": "cell 3, site 111", "note": "Its own metals are InGaZn. Its defect led to a lower form of the cell.", "r²SCAN": 0.67, "HSE06": 0.62, "DD-PBE0": 0.64, "HISS": 0.68, "HSE06, relaxed": 0.61}, {"member": "cell 3, site 72", "note": "Its own metals are In2.", "r²SCAN": 0.5, "HSE06": 0.6, "DD-PBE0": 0.64, "HISS": 0.87, "HSE06, relaxed": 0.6}, {"member": "cell 4, site 108", "note": "Its own metals are GaZn2.", "r²SCAN": 0.66, "HSE06": 0.67, "DD-PBE0": 0.69, "HISS": 0.8, "HSE06, relaxed": 0.67}, {"member": "cell 4, site 88", "note": "Its own metals are GaZn. It starts from a lower form than the first search's, into which it settled.", "r²SCAN": 1.16, "HSE06": 1.16, "DD-PBE0": 1.15, "HISS": 1.1, "HSE06, relaxed": 1.15}, {"member": "cell 5, site 112", "note": "Its own metals are Zn2.", "r²SCAN": 0.96, "HSE06": 0.94, "DD-PBE0": 0.95, "HISS": 0.96, "HSE06, relaxed": 0.93}, {"member": "cell 5, site 91", "note": "Its own metals are InGa.", "r²SCAN": 1.51, "HSE06": 1.47, "DD-PBE0": 1.46, "HISS": 1.39, "HSE06, relaxed": 1.47}, {"member": "cell 6, site 148", "note": "Its own metals are Zn2.", "r²SCAN": 0.84, "HSE06": 0.76, "DD-PBE0": 0.74, "HISS": 0.64, "HSE06, relaxed": 0.77}, {"member": "cell 6, site 88", "note": "Its own metals are GaZn2.", "r²SCAN": 0.31, "HSE06": 0.33, "DD-PBE0": 0.34, "HISS": 0.36, "HSE06, relaxed": 0.33}, {"member": "cell 7, site 114", "note": "Its own metals are InGaZn. It starts from a lower form than the first search's, into which it settled.", "r²SCAN": 0.93, "HSE06": 0.83, "DD-PBE0": 0.81, "HISS": 0.72, "HSE06, relaxed": 0.82}, {"member": "cell 7, site 75", "note": "Its own metals are InGa.", "r²SCAN": 1.34, "HSE06": 1.32, "DD-PBE0": 1.31, "HISS": 1.29, "HSE06, relaxed": 1.29}, {"member": "cell 8, site 156", "note": "Its own metals are In2Zn.", "r²SCAN": 1.2, "HSE06": 1.23, "DD-PBE0": 1.25, "HISS": 1.28, "HSE06, relaxed": 1.23}, {"member": "cell 8, site 93", "note": "Its own metals are In2Zn2. It starts from a lower form than the first search's, into which it settled.", "r²SCAN": 1.19, "HSE06": 1.2, "DD-PBE0": 1.2, "HISS": 1.24, "HSE06, relaxed": 1.19}], "agreement": {"margin": 0.05, "all methods": {"on_each_member's_sign": {"agree": 16, "disagree": 0}, "on_each_pair's_order": {"agree": 90, "disagree": 12, "too_close_to_tell": 18}}, "HSE06 against r²SCAN": {"on_each_member's_sign": {"agree": 16, "disagree": 0}, "on_each_pair's_order": {"agree": 106, "disagree": 0, "too_close_to_tell": 14}, "mean_difference": -0.005, "mean_absolute_difference_as_percent_of_the_mean_size": 4.5, "mean_absolute_difference_in_changes_between_members_as_percent_of_their_mean_size": 15.5}, "DD-PBE0 against r²SCAN": {"on_each_member's_sign": {"agree": 16, "disagree": 0}, "on_each_pair's_order": {"agree": 102, "disagree": 0, "too_close_to_tell": 18}, "mean_difference": 0.00188, "mean_absolute_difference_as_percent_of_the_mean_size": 5.6, "mean_absolute_difference_in_changes_between_members_as_percent_of_their_mean_size": 19.6}, "HISS against r²SCAN": {"on_each_member's_sign": {"agree": 16, "disagree": 0}, "on_each_pair's_order": {"agree": 91, "disagree": 10, "too_close_to_tell": 19}, "mean_difference": 0.0281, "mean_absolute_difference_as_percent_of_the_mean_size": 12.7, "mean_absolute_difference_in_changes_between_members_as_percent_of_their_mean_size": 44.4}, "HSE06, relaxed against r²SCAN": {"on_each_member's_sign": {"agree": 16, "disagree": 0}, "on_each_pair's_order": {"agree": 105, "disagree": 0, "too_close_to_tell": 15}, "mean_difference": -0.0106, "mean_absolute_difference_as_percent_of_the_mean_size": 4.8, "mean_absolute_difference_in_changes_between_members_as_percent_of_their_mean_size": 15.9}}}]}